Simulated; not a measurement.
{"material": "amorphous SiO₂/largely crystalline HfO₂ with an oxide layer of Sm", "family": "dipole layers between amorphous silica and largely crystalline hafnia", "design": {"dopant": "Sm", "codopant": null, "share": 50}, "added_cations_1e14_per_cm2": {"Sm": 7.26}, "method": "Learned potentials made this structure. NEP89 quenched the two films, and PET-MAD relaxed them, and then, with every mass set to 25 u, melted the middle of the stack at 5000 K, held it at 3200 K for 4.5 ps, cooled it to 1400 K in 9 ps and then to 100 K, and relaxed it. r²SCAN in our DFT code at 500 eV (PAW, Γ point, dipole correction) then relaxed it for up to 12 steps, towards 0.12 eV/Å. Atoms tagged 0 stayed where the potentials put them, and those tagged 2 moved as one body. The undoped stacks' and crystalline oxides' values were calculated beforehand in our DFT code, with the same PAW files. A threshold shift is the vacuum step of a blank, which is the same stack with a layer of HfO₂, less this stack's. The learned potential is poor for open 4f shells, so it melted Y in place of Sm, and only the DFT relaxation tells the two apart. There Sm is trivalent, with its 4f electrons held in the core, so their levels are left out of the gap.", "check_against_measurements": "This method missed its check: for six elements, differences between mean shifts were 0.32 V off, where 0.25 was allowed and predicting no change gives 0.44. That supports a large change's direction, and not its size. The other quantities are unchecked. No measured shift was compared for Sm.", "limits": "There is no silicon channel, gate metal or fixed charge, and the layer was put at the interface by hand. The potentials have no explicit long-range electrostatics. PET-MAD's energies favour large dipoles more than r²SCAN's do, so it probably exaggerates differences between layers. The slab's free faces can set its gap. The melt's height is fixed by an assumed volume for each oxide, which the added thickness mostly repeats.", "note": "This is one small glass. Its step scatters from glass to glass by 0.6 to 1.2 V, depending on the layer, so only the mean of many is a prediction. A state's shares are as our DFT code divides it among the atoms, and another division would give other shares.", "caution": "Some of these results are doubtful; see the notes after them.", "zero_of_the_shifts": "The blank only adds HfO₂ to HfO₂, which should shift nothing, yet its vacuum step lies 0.26 ± 0.05 V from that of the stack with no layer, for an unknown cause. So the zero of these shifts is unsure by about that much, and those from the blank were mostly more negative than the measured ones.", "threshold_shift_of_all_cells_V": {"mean": -0.612, "standard_error": 0.08, "cells": 127, "mean_from_the_stack_with_no_layer": -0.344}, "r2SCAN": {"vacuum_step_hafnia_less_silica_eV": -1.989, "slab_gap_eV": 4.036, "highest_filled_state_shares": {"Si": 0.03, "O": 0.94, "Hf": 0.0, "Sm": 0.02}, "lowest_empty_state_shares": {"Si": 0.0, "O": 0.39, "Hf": 0.61, "Sm": 0.0}, "threshold_shift_V": 0.742, "largest_force_left_eV_per_angstrom": 0.103, "dopants": {"Sm": {"effective_coordination_number": 5.04, "oxygen_bond_angstrom": 2.285, "share_of_its_oxygens_on_Si": 0.38, "share_of_its_oxygens_on_Hf": 0.62}}, "Si_O_Si_bridges": 43, "oxygens_on_one_Si": 10, "O_O_bonds": 0}, "structure_from_the_learned_potentials": {"cell_angstrom": [10.5, 10.5, 29.0], "elements": "Si O O O O O O Si O Si O O Si O Si Si O O O O O O O Si O Si Si Si O Si O O Si O Si O O O Si Si O O O O O O Si Si O O O O O O Si Si O O O O O Si Si O O O O Si O Si O Si Hf O O Hf O O Hf Hf Hf O O Hf O O Hf O O O O O O Hf Hf O O Hf O O O O O O O O Hf O O Hf O O Hf Hf O O Hf O O O O O O Hf O Hf O O O Hf O O O Hf Hf Hf Hf O O O O O Hf Hf O O O O Sm O O Sm O Sm O O Sm O O Sm Sm Sm Sm O", "tags": "11101010101011101001100101010110001111101001011000011100110100110100000121111222111222112121221211121112111222122122121122212111121221212121222211111111111111111111", "positions_angstrom": [[7.561, 2.398, 10.559], [2.613, 10.255, 11.107], [3.014, 8.542, 14.222], [4.388, 4.452, 5.919], [1.771, 7.922, 11.867], [7.135, 4.186, 5.852], [1.71, 2.223, 11.587], [8.097, 5.47, 6.227], [5.899, 10.366, 12.451], [2.338, 1.19, 5.663], [6.542, 1.5, 9.628], [5.652, 2.505, 7.296], [5.552, 7.3, 9.509], [6.987, 6.516, 9.724], [2.337, 7.428, 13.312], [0.326, 8.301, 8.288], [7.943, 9.534, 11.085], [5.387, 7.601, 7.896], [7.51, 8.94, 6.83], [6.214, 6.284, 14.767], [3.266, 6.185, 12.827], [2.685, 3.723, 7.631], [7.8, 0.941, 7.42], [1.507, 3.671, 10.755], [9.202, 10.196, 5.274], [5.589, 1.423, 12.657], [0.176, 9.542, 5.606], [3.997, 5.487, 11.517], [9.549, 5.746, 5.526], [2.963, 1.31, 11.037], [9.301, 7.291, 11.437], [5.148, 8.707, 5.635], [6.307, 1.23, 8.068], [0.181, 9.492, 7.22], [1.516, 9.113, 10.838], [5.267, 4.755, 12.121], [9.439, 8.368, 9.114], [4.362, 6.488, 10.257], [7.344, 5.13, 8.961], [5.132, 10.328, 5.891], [8.983, 1.844, 10.948], [1.743, 5.409, 5.691], [5.978, 4.854, 8.133], [2.882, 4.494, 10.8], [0.517, 6.892, 7.498], [3.277, 1.707, 9.483], [6.962, 7.682, 14.272], [0.481, 6.482, 5.924], [0.49, 7.967, 5.138], [2.345, 2.781, 5.206], [3.814, 0.568, 5.346], [5.625, 8.708, 10.33], [1.569, 8.56, 9.306], [0.354, 4.35, 11.634], [2.765, 4.144, 6.061], [6.256, 7.944, 6.566], [7.668, 3.922, 9.979], [6.538, 7.879, 12.699], [8.501, 5.274, 7.803], [6.728, 2.406, 11.995], [6.557, 0.323, 5.228], [7.849, 10.387, 6.159], [6.492, 9.102, 11.637], [0.018, 9.677, 11.108], [1.267, 0.123, 5.034], [1.086, 3.034, 9.308], [5.297, 0.058, 7.517], [2.272, 2.344, 8.376], [1.971, 1.234, 7.247], [5.749, 4.013, 6.742], [7.004, 6.656, 5.947], [9.258, 8.69, 10.698], [9.988, 2.132, 23.531], [4.681, 0.299, 19.996], [6.654, 3.861, 20.239], [0.592, 5.805, 19.831], [2.023, 9.07, 18.286], [3.59, 3.881, 23.958], [2.148, 7.38, 22.436], [4.738, 5.63, 23.524], [5.328, 5.502, 16.496], [7.388, 9.12, 18.282], [7.187, 7.287, 20.297], [9.986, 5.632, 23.54], [5.988, 5.63, 21.939], [6.03, 0.379, 23.905], [0.541, 1.943, 19.803], [4.702, 7.454, 20.015], [8.838, 7.383, 23.966], [3.978, 7.041, 16.663], [8.842, 0.388, 23.966], [1.99, 0.394, 20.31], [8.839, 3.88, 23.961], [4.737, 9.127, 23.53], [0.769, 9.163, 19.866], [0.738, 9.125, 21.954], [9.505, 2.598, 18.799], [9.474, 4.132, 17.266], [3.839, 4.035, 16.408], [0.781, 3.883, 23.904], [10.085, 7.62, 19.537], [6.616, 5.885, 17.983], [1.591, 3.839, 20.041], [3.266, 9.128, 22.142], [9.079, 2.312, 16.335], [1.776, 5.852, 18.225], [3.307, 7.355, 18.577], [8.517, 2.133, 22.142], [0.782, 0.382, 23.904], [7.403, 7.382, 22.433], [1.638, 1.682, 18.053], [3.59, 7.38, 23.957], [9.989, 9.131, 23.541], [5.825, 5.698, 19.86], [8.516, 9.134, 22.155], [3.262, 5.63, 22.141], [2.641, 3.899, 18.022], [0.744, 2.131, 21.949], [7.189, 0.452, 20.276], [9.992, 0.16, 19.628], [0.736, 5.635, 21.952], [3.269, 2.129, 22.148], [6.031, 3.887, 23.905], [5.839, 2.005, 19.788], [3.59, 0.378, 23.961], [5.962, 9.159, 19.732], [8.771, 4.142, 13.426], [5.621, 1.967, 14.166], [4.174, 5.25, 18.75], [7.404, 0.383, 22.438], [1.992, 7.379, 20.347], [8.515, 5.633, 22.151], [6.03, 7.376, 23.9], [0.363, 1.486, 16.195], [7.401, 3.883, 22.432], [3.296, 0.344, 18.503], [4.737, 2.13, 23.537], [4.061, 2.434, 18.687], [5.991, 2.136, 21.954], [0.825, 3.708, 16.856], [0.78, 7.382, 23.914], [5.991, 9.126, 21.947], [2.152, 3.88, 22.432], [2.153, 0.379, 22.434], [6.471, 3.963, 15.892], [6.557, 1.702, 17.951], [3.745, 0.552, 16.523], [4.542, 9.119, 18.152], [9.853, 5.957, 12.854], [9.411, 5.133, 19.053], [10.094, 10.122, 16.557], [10.055, 2.47, 12.674], [8.601, 7.514, 14.301], [8.349, 7.157, 18.367], [6.434, 8.873, 15.203], [4.177, 1.712, 11.97], [6.62, 4.142, 13.671], [9.469, 6.209, 16.638], [0.606, 1.555, 14.331], [8.417, 0.584, 18.098], [4.391, 9.046, 15.793], [5.191, 2.231, 16.313], [10.243, 7.974, 15.614], [0.962, 6.925, 14.111]]}, "structure_after_r2SCAN": {"cell_angstrom": [10.5, 10.5, 29.0], "elements": "Si O O O O O O Si O Si O O Si O Si Si O O O O O O O Si O Si Si Si O Si O O Si O Si O O O Si Si O O O O O O Si Si O O O O O O Si Si O O O O O Si Si O O O O Si O Si O Si Hf O O Hf O O Hf Hf Hf O O Hf O O Hf O O O O O O Hf Hf O O Hf O O O O O O O O Hf O O Hf O O Hf Hf O O Hf O O O O O O Hf O Hf O O O Hf O O O Hf Hf Hf Hf O O O O O Hf Hf O O O O Sm O O Sm O Sm O O Sm O O Sm Sm Sm Sm O", "tags": "11101010101011101001100101010110001111101001011000011100110100110100000121111222111222112121221211121112111222122122121122212111121221212121222211111111111111111111", "positions_angstrom": [[7.63, 2.319, 10.499], [2.708, 10.137, 11.075], [3.201, 8.395, 14.106], [4.388, 4.452, 5.919], [1.87, 7.774, 11.817], [7.135, 4.186, 5.852], [1.843, 2.081, 11.584], [8.097, 5.47, 6.227], [5.969, 10.212, 12.539], [2.338, 1.19, 5.663], [6.533, 1.463, 9.63], [5.652, 2.505, 7.296], [5.574, 7.252, 9.498], [7.007, 6.474, 9.726], [2.48, 7.28, 13.243], [0.326, 8.301, 8.288], [8.012, 9.424, 11.2], [5.387, 7.601, 7.896], [7.51, 8.94, 6.83], [6.204, 6.26, 14.919], [3.388, 6.025, 12.768], [2.685, 3.723, 7.631], [7.8, 0.941, 7.42], [1.586, 3.53, 10.778], [9.202, 10.196, 5.274], [5.695, 1.284, 12.608], [0.176, 9.542, 5.606], [4.077, 5.364, 11.418], [9.549, 5.746, 5.526], [3.074, 1.187, 10.962], [9.347, 7.161, 11.392], [5.148, 8.707, 5.635], [6.307, 1.23, 8.068], [0.181, 9.492, 7.22], [1.586, 9.012, 10.842], [5.376, 4.632, 11.947], [9.458, 8.392, 9.138], [4.37, 6.414, 10.189], [7.354, 5.09, 8.96], [5.132, 10.328, 5.891], [9.074, 1.741, 10.739], [1.743, 5.409, 5.691], [5.978, 4.854, 8.133], [2.937, 4.378, 10.755], [0.517, 6.892, 7.498], [3.312, 1.655, 9.422], [7.07, 7.581, 14.369], [0.481, 6.482, 5.924], [0.49, 7.967, 5.138], [2.345, 2.781, 5.206], [3.814, 0.568, 5.346], [5.676, 8.605, 10.411], [1.583, 8.526, 9.294], [0.432, 4.149, 11.68], [2.765, 4.144, 6.061], [6.256, 7.944, 6.566], [7.681, 3.866, 9.964], [6.627, 7.733, 12.791], [8.501, 5.274, 7.803], [6.912, 2.226, 12.009], [6.557, 0.323, 5.228], [7.849, 10.387, 6.159], [6.56, 8.952, 11.718], [0.093, 9.554, 11.208], [1.267, 0.123, 5.034], [1.096, 2.957, 9.334], [5.297, 0.058, 7.517], [2.272, 2.344, 8.376], [1.971, 1.234, 7.247], [5.749, 4.013, 6.742], [7.004, 6.656, 5.947], [9.318, 8.603, 10.741], [9.853, 1.831, 23.591], [4.568, 0.027, 20.055], [6.543, 3.574, 20.313], [0.481, 5.504, 19.88], [1.875, 8.757, 18.319], [3.455, 3.58, 24.018], [2.013, 7.078, 22.496], [4.604, 5.328, 23.584], [5.233, 5.283, 16.528], [7.187, 8.853, 18.32], [7.072, 6.993, 20.349], [9.851, 5.33, 23.599], [5.853, 5.329, 21.999], [5.895, 0.078, 23.965], [0.448, 1.645, 19.848], [4.582, 7.161, 20.094], [8.704, 7.081, 24.026], [3.851, 6.786, 16.717], [8.707, 0.087, 24.026], [1.888, 0.082, 20.367], [8.704, 3.579, 24.021], [4.602, 8.826, 23.589], [0.652, 8.863, 19.928], [0.603, 8.823, 22.014], [9.465, 2.317, 18.797], [9.451, 3.834, 17.256], [3.748, 3.819, 16.465], [0.646, 3.582, 23.964], [9.969, 7.319, 19.619], [6.467, 5.602, 18.048], [1.488, 3.55, 20.102], [3.131, 8.827, 22.202], [9.066, 2.045, 16.277], [1.655, 5.576, 18.267], [3.19, 7.07, 18.648], [8.382, 1.831, 22.202], [0.647, 0.08, 23.964], [7.268, 7.08, 22.492], [1.55, 1.39, 18.12], [3.455, 7.078, 24.016], [9.854, 8.83, 23.601], [5.707, 5.415, 19.929], [8.381, 8.832, 22.215], [3.127, 5.329, 22.2], [2.565, 3.627, 18.084], [0.61, 1.829, 22.008], [7.064, 0.16, 20.34], [9.896, -0.129, 19.69], [0.601, 5.333, 22.012], [3.134, 1.827, 22.207], [5.896, 3.585, 23.964], [5.739, 1.721, 19.839], [3.456, 0.076, 24.02], [5.833, 8.872, 19.811], [8.851, 3.946, 13.453], [5.617, 1.865, 14.099], [4.04, 4.977, 18.842], [7.269, 0.081, 22.498], [1.881, 7.085, 20.405], [8.38, 5.331, 22.211], [5.895, 7.075, 23.96], [0.367, 1.228, 16.213], [7.266, 3.582, 22.492], [3.186, 0.053, 18.564], [4.602, 1.828, 23.596], [3.962, 2.157, 18.744], [5.856, 1.835, 22.014], [0.808, 3.4, 16.857], [0.645, 7.081, 23.974], [5.856, 8.824, 22.007], [2.017, 3.578, 22.491], [2.018, 0.077, 22.493], [6.406, 3.811, 15.911], [6.472, 1.498, 18.003], [3.629, 0.264, 16.589], [4.404, 8.828, 18.253], [9.964, 5.803, 12.858], [9.339, 4.834, 19.053], [10.095, 9.864, 16.606], [10.072, 2.189, 12.656], [8.692, 7.33, 14.392], [8.247, 6.89, 18.308], [6.631, 8.834, 15.271], [4.355, 1.581, 11.801], [6.661, 4.055, 13.65], [9.479, 5.848, 16.618], [0.684, 1.233, 14.369], [8.345, 0.297, 18.056], [4.482, 8.794, 15.83], [5.109, 1.99, 16.295], [10.442, 7.702, 15.743], [1.153, 6.773, 14.106]]}, "notes_on_the_results": {"known_limit": "Where our DFT code holds a lanthanide's 4f shell in the core, it uses pslibrary's PAW files with an added f projector. That projector was set by agreement with VASP, so a repeat in VASP isn't wholly independent. "}, "run_times": ["melt and quench of 2 cells with the learned potential PET-MAD, 64 runs (164 atoms): 2,172 to 5,386 s each on 4 vCPUs (AMD EPYC, Intel Xeon).", "r²SCAN relaxation in our DFT code, 128 runs (164 atoms): 154 to 1,190 s each on 16 vCPUs (AMD EPYC, Intel Xeon).", "HSE06 single point in our DFT code, 4 runs (164 atoms): 457 to 624 s each on 16 vCPUs (AMD EPYC)."]}